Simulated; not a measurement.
{"formula": "Sn6P2Se3S", "space_group": "C2/m", "property": "orbital make-up of the electronic states", "method": {"name": "r²SCAN+rVV10, with Löwdin's projections of the states", "program": "our DFT code", "known_error": "In our tests on 61 crystals, our DFT code and VASP agreed within 0.05 eV on a centre and 1 point on a share nine times in ten, but another choice of orbitals often changes a share by 10 to 60% of itself, and typically moves a centre by 0.1 eV, or by 0.3 for an early metal's d and 0.7 for a metal's p."}, "notes": ["Our DFT code projects the states on free atoms' orbitals, made orthogonal by Löwdin's method, and our own script averages over energy, so counts and shares are approximate.", "A shell's centre is the mean energy of the middle 80% of its filled states, over all its element's atoms, and its marks are the means around their 10% and 90% points. Its count includes its share of the bonds, so a formally empty shell has one too.", "Energies are from the Fermi level, and states are counted down to −17 eV. A shell may have gaps between its marks, so its centre is a mean and needn't be a level. Weight in a distant band can pull a mark far out, and the centre too.", "Densities of states are of both spins, and are converged to about 5%, except beside narrow peaks and in dips. Those at the Fermi level are averaged over about 0.1 eV, so beside a steep edge they take in its tail.", "The rest of the states lies in shells that aren't named, such as most elements' outer s, or in no orbital, as between the atoms.", "These states are calculated without spin–orbit coupling, which would split Se 4p and Sn 5p."], "structure": {"cell": {"a": 17.988, "b": 4.043, "c": 8.235, "beta": 103.88}, "sites": [["Sn", "4i", 0.1679, 0, 0.5979], ["Sn", "4i", 0.1731, 0, 0.0704], ["Sn", "4i", 0.4941, 0, 0.2528], ["P", "4i", 0.334, 0, 0.1665], ["Se", "2a", 0, 0, 0], ["Se", "4i", 0.3322, 0, 0.6674], ["S", "2c", 0, 0, 0.5]], "relaxed_in": "r²SCAN+rVV10", "starting_structure": "a calculated one from the Alexandria database"}, "values": {"filled_shells": {"Sn 5s": {"electrons_per_atom": 1.8, "centre_eV": -6.16, "lower_mark_eV": -10.0, "upper_mark_eV": -0.9}, "Sn 5p": {"electrons_per_atom": 1.9, "centre_eV": null, "lower_mark_eV": null, "upper_mark_eV": -1.0}, "P 3p": {"electrons_per_atom": 3.7, "centre_eV": -3.41, "lower_mark_eV": -7.6, "upper_mark_eV": -0.8}, "Se 4p": {"electrons_per_atom": 4.5, "centre_eV": -3.44, "lower_mark_eV": -6.8, "upper_mark_eV": -1.2}, "S 3p": {"electrons_per_atom": 4.6, "centre_eV": -3.77, "lower_mark_eV": -7.0, "upper_mark_eV": -1.4}}, "states_at_the_fermi_level_per_eV_per_atom": 0.36, "mean_states_per_eV_per_atom_in_ranges_from_the_fermi_level": {"−1.5 to 0 eV": 0.38, "−0.3 to 0 eV": 0.44, "0 to 0.3 eV": 0.3, "0 to 1.5 eV": 0.2}, "shares_at_the_fermi_level_percent": {"Sn 5s": 25, "Sn 5p": 25, "Se 4p": 22, "P 3p": 18, "S 3p": 4, "the rest": 6}, "states_at_the_fermi_level_per_eV_per_atom_of_its_element": {"Sn 5s": 0.18, "Sn 5p": 0.18, "P 3p": 0.4, "Se 4p": 0.32, "S 3p": 0.17}}, "ground_state": {"method": "r²SCAN+rVV10", "program": "our DFT code", "energy_above_hull_meV_per_atom": 76, "magnetic_order": "none"}, "notes_on_the_results": {"notes": ["Part of Sn 5p lies far down, among the s bands, which pull its lower mark down to −12.6 eV, and can pull its centre too, which comes out at −4.59 eV, so neither is given as a value.", "Within 1.5 eV of the Fermi level the density of states, per eV and atom and averaged over about 0.1 eV, is highest (0.47) at −0.35 eV. Within 1.5 eV of the Fermi level it is lowest (0.050) at +0.80 eV."]}, "run_times": {"this_property": ["Our DFT code, r²SCAN+rVV10 single point with density of states (12 atoms, 405 k-points, 2,601-point k-mesh for the density of states): 1.8 min on 16 vCPUs (AMD EPYC)."]}}